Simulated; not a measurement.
{"material": "Au(111) on Bi₂O₃(−101) (bismite structure)", "family": "metal films on oxides and halides", "design": {"metal": "Au(111)", "substrate": "Bi2O3(-101)"}, "interface": "Au(111) on Bi₂O₃(−101) (bismite structure)", "metal_structure": "fcc", "model": "A clean film on a clean face, at 0 K. It is strained to a common cell with at least six of its atoms to a layer, and never to a smaller one or a multiple of that, even where the two lattices match, so it usually meets the face at many different sites. The work of adhesion is the work to part them, or twice the metal's surface energy if that is less. The contact angle follows from it by the Young–Dupré equation.", "method": "r²SCAN+rVV10 with PAW at 450 eV, in the DFT code. The learned potential PET-MAD searched for the face's reconstruction and the film's placing, and DFT relaxed the lowest that it found, with the ceramic's lower half held and the film's outer layers rigid. There is no dipole correction. Each material's crystal and surface energy, and an insulator's band edges, were calculated once beforehand, and aren't among this design's timed runs.", "check_against_measurements": {"summary": "The work of adhesion was compared with published wetting, mostly read at second hand (Harding 1970, Ogino 1973, Li 1992, Gladkikh 2015, and others). Nearly all is of liquid drops, whose works were divided by 0.78, the median ratio of the liquids' measured tensions to the calculated surface energies. On 46 pairs, changes were 0.73 J/m² off, against 0.84 for predicting none, but changes of substrate alone were no better than predicting none, and Fe, Co and Ni on silica came out about 1 J/m² too low. So the least change is supported only for a change of metal. A single contact angle, fitted to all pairs, does better, at 0.60. Pairs that reacted in the laboratory were left out, though some are allowed here, such as Ti on MgO. The angle was not scored, and the height and the barrier are unchecked. Three pairs that were found later, on Y₂O₃ and BaTiO₃, were missed by 0.4 to 0.6 J/m², and leave those figures nearly as they are. Only 16 of the listed crystals were compared, so the rest are unchecked, as are films of Sb, Bi and compounds.", "properties": {"work of adhesion": {"bar": "missed, with an error in a change of 0.73 J/m² where at most 0.45 was allowed, and 73% of signs right where 80% were needed", "least_change_taken_as_resolved": "0.8 J/m²"}}, "failed": {"a work of adhesion's change between two substrates": "an error in a change of 0.68 J/m², against a bar of 0.45 and 0.60 for predicting no change"}}, "warnings": ["There is no spin–orbit coupling, which weakens the bonds of metallic bismuth, and lowers the conduction edge of a compound of lead or bismuth."], "work_of_adhesion_J_per_m2": 0.69, "work_to_part_J_per_m2": 0.69, "work_to_part_before_sides_relax_J_per_m2": 0.76, "work_to_part_by_PET_MAD_J_per_m2": 0.2, "given_back_as_sides_relax_J_per_m2": {"film": 0.01, "ceramic": 0.06}, "contact_angle_degrees": 116, "metal_surface_energy_J_per_m2": 1.22, "ceramic_surface_energy_mean_of_both_faces_J_per_m2": 0.58, "first_layer_above_highest_ceramic_atom_angstrom": 2.31, "first_layer_to_nearest_ceramic_atom": {"Au–O": {"least_angstrom": 2.26, "mean_angstrom": 3.55, "film_atoms": 17, "film_atoms_near_the_least": 1, "near_means_within_angstrom": 0.35}, "Au–Bi": {"least_angstrom": 3.03, "mean_angstrom": 3.37, "film_atoms": 17, "film_atoms_near_the_least": 8, "near_means_within_angstrom": 0.35}}, "in_the_top_angstrom_of_a_cell_of_the_bare_face": "4 Bi and 5 O", "area_angstrom2": 121.0, "film_principal_strains": [0.0099, -0.0315], "angle_as_laid_between_film_shortest_in_plane_bond_and_face_shortest_repeat_degrees": 19.8, "k_mesh": [4, 2, 1], "electron_barrier_with_HSE06_edges_eV": 2.16, "ceramic_HSE06_gap_on_its_mesh_eV": 3.32, "barrier_range_over_the_middle_atoms_eV": 0.63, "barrier_definition": "The bulk's HSE06 conduction edge, lined up on the electrostatic potential at the slab's middle atoms, less the slab's r²SCAN+rVV10 Fermi level. The range is the span of those atoms' line-ups. That span is between single sites of a thin, relaxed slab, and isn't the mean's error. In 173 test designs the innermost atoms alone moved the mean by at most about 0.25 eV.", "bulk_HSE06_and_r2SCAN_edges_seconds_on_16_CPUs": 382, "crystals": ["Bi₂O₃ is indexed in P21/c, with a = 5.855 Å, b = 8.078 Å, c = 7.450 Å, β = 112.7°, as DFT relaxed it. It started from the Crystallography Open Database's entry 1526458, which PET-MAD relaxed first."], "structure_relaxed_by_PET_MAD": {"cell_angstrom": [[7.492, 0.0, 0.0], [0.0, 16.157, 0.0], [0.0, 0.0, 30.083]], "elements": ["O", "O", "O", "O", "Bi", "Bi", "Bi", "Bi", "O", "O", "O", "O", "Bi", "Bi", "Bi", "Bi", "O", "O", "O", "O", "O", "O", "O", "O", "Bi", "Bi", "Bi", "Bi", "O", "O", "O", "O", "Bi", "Bi", "Bi", "Bi", "O", "O", "O", "O", "O", "O", "O", "O", "Bi", "Bi", "Bi", "Bi", "O", "O", "O", "O", "Bi", "Bi", "Bi", "Bi", "O", "O", "O", "O", "O", "O", "O", "O", "Bi", "Bi", "Bi", "Bi", "O", "O", "O", "O", "Bi", "Bi", "Bi", "Bi", "O", "O", "O", "O", "Au", "Au", "Au", "Au", "Au", "Au", "Au", "Au", "Au", "Au", "Au", "Au", "Au", "Au", "Au", "Au", "Au", "Au", "Au", "Au", "Au", "Au", "Au", "Au", "Au", "Au", "Au", "Au", "Au", "Au", "Au", "Au", "Au", "Au", "Au", "Au", "Au", "Au", "Au", "Au", "Au", "Au", "Au", "Au", "Au", "Au", "Au", "Au", "Au", "Au", "Au", "Au", "Au", "Au", "Au", "Au", "Au", "Au", "Au", "Au", "Au", "Au", "Au", "Au", "Au", "Au", "Au", "Au"], "positions_angstrom": [[3.703, 2.321, 5.659], [3.703, 10.399, 5.659], [6.666, 3.661, 6.012], [6.666, 11.739, 6.012], [1.277, 2.805, 5.5], [1.277, 10.883, 5.5], [4.377, 8.348, 5.749], [4.377, 0.269, 5.749], [2.112, 4.674, 5.866], [2.112, 12.753, 5.866], [6.638, 0.761, 6.08], [6.638, 8.84, 6.08], [4.543, 4.333, 5.652], [4.543, 12.412, 5.652], [0.209, 6.964, 5.895], [0.209, 15.043, 5.895], [2.162, 7.916, 6.366], [2.162, 15.994, 6.366], [5.519, 6.319, 6.51], [5.519, 14.397, 6.51], [1.11, 2.402, 7.571], [1.11, 10.48, 7.571], [4.345, 0.461, 7.842], [4.345, 8.539, 7.842], [6.369, 2.328, 7.797], [6.369, 10.406, 7.797], [1.833, 4.733, 8.411], [1.833, 12.812, 8.411], [0.348, 6.73, 7.961], [0.348, 14.808, 7.961], [4.498, 4.21, 7.813], [4.498, 12.288, 7.813], [2.276, 0.233, 8.463], [2.276, 8.311, 8.463], [5.592, 5.94, 8.602], [5.592, 14.018, 8.602], [7.208, 4.432, 9.211], [7.208, 12.511, 9.211], [2.94, 6.463, 9.43], [2.94, 14.542, 9.43], [6.164, 1.647, 10.741], [6.329, 9.868, 10.595], [2.383, 3.886, 10.494], [2.342, 11.962, 10.464], [3.972, 2.135, 11.084], [4.187, 10.005, 11.253], [7.198, 7.953, 11.434], [7.136, 15.86, 11.502], [4.887, 3.915, 11.864], [4.962, 11.992, 11.974], [1.347, 1.417, 11.814], [1.376, 9.546, 11.875], [7.561, 3.345, 11.395], [7.685, 11.588, 11.421], [3.043, 5.626, 11.775], [3.209, 13.618, 11.71], [5.043, 7.852, 11.944], [5.158, 15.253, 12.218], [0.811, 5.757, 12.074], [0.914, 13.902, 12.15], [3.915, 1.708, 13.15], [3.964, 9.869, 13.373], [7.298, 0.038, 13.598], [7.263, 8.151, 13.555], [1.639, 1.243, 13.929], [1.688, 9.259, 13.973], [4.832, 3.765, 14.075], [5.055, 11.844, 14.196], [2.694, 7.38, 13.8], [2.671, 15.481, 13.965], [7.266, 3.465, 13.666], [7.278, 11.795, 13.763], [4.891, 15.916, 14.207], [4.912, 7.785, 14.113], [0.663, 5.381, 14.169], [1.045, 13.616, 14.276], [2.69, 4.413, 13.614], [2.799, 12.548, 13.666], [5.642, 5.754, 13.949], [5.397, 13.907, 14.98], [6.763, 6.276, 17.277], [11.602, 5.33, 17.257], [8.974, 4.377, 17.243], [7.216, 9.107, 17.249], [12.052, 8.165, 17.242], [9.408, 7.23, 17.252], [7.656, 11.93, 17.283], [5.007, 10.983, 17.23], [9.852, 10.073, 17.23], [8.078, 14.87, 17.294], [5.423, 13.885, 17.194], [10.256, 12.928, 17.295], [8.51, 17.713, 17.22], [5.872, 16.791, 17.251], [10.695, 15.828, 17.295], [6.324, 19.603, 17.243], [11.157, 18.661, 17.246], [8.391, 5.948, 19.761], [5.742, 4.997, 19.756], [10.588, 4.05, 19.765], [8.829, 8.801, 19.76], [6.181, 7.852, 19.76], [11.033, 6.904, 19.751], [9.269, 11.652, 19.779], [6.617, 10.698, 19.754], [11.468, 9.756, 19.747], [9.698, 14.503, 19.772], [7.042, 13.557, 19.703], [11.921, 12.608, 19.698], [10.143, 17.359, 19.769], [7.495, 16.416, 19.753], [4.863, 15.438, 19.7], [7.943, 19.258, 19.757], [5.294, 18.304, 19.763], [10.02, 5.628, 22.216], [7.376, 4.677, 22.216], [4.731, 3.727, 22.216], [10.46, 8.479, 22.216], [7.816, 7.528, 22.216], [5.172, 6.578, 22.216], [10.901, 11.33, 22.216], [8.257, 10.38, 22.216], [5.613, 9.429, 22.216], [11.342, 14.181, 22.216], [8.698, 13.231, 22.216], [6.053, 12.28, 22.216], [11.782, 17.032, 22.216], [9.138, 16.082, 22.216], [6.494, 15.132, 22.216], [9.579, 18.933, 22.216], [6.935, 17.983, 22.216], [6.788, 6.261, 24.583], [11.635, 5.311, 24.583], [8.991, 4.361, 24.583], [7.229, 9.112, 24.583], [12.076, 8.162, 24.583], [9.432, 7.212, 24.583], [7.669, 11.964, 24.583], [5.025, 11.013, 24.583], [9.873, 10.063, 24.583], [8.11, 14.815, 24.583], [5.466, 13.864, 24.583], [10.313, 12.914, 24.583], [8.551, 17.666, 24.583], [5.907, 16.716, 24.583], [10.754, 15.765, 24.583], [6.347, 19.567, 24.583], [11.195, 18.616, 24.583]]}, "structure_relaxed_by_DFT": {"cell_angstrom": [[7.492, 0.0, 0.0], [0.0, 16.157, 0.0], [0.0, 0.0, 30.083]], "elements": ["O", "O", "O", "O", "Bi", "Bi", "Bi", "Bi", "O", "O", "O", "O", "Bi", "Bi", "Bi", "Bi", "O", "O", "O", "O", "O", "O", "O", "O", "Bi", "Bi", "Bi", "Bi", "O", "O", "O", "O", "Bi", "Bi", "Bi", "Bi", "O", "O", "O", "O", "O", "O", "O", "O", "Bi", "Bi", "Bi", "Bi", "O", "O", "O", "O", "Bi", "Bi", "Bi", "Bi", "O", "O", "O", "O", "O", "O", "O", "O", "Bi", "Bi", "Bi", "Bi", "O", "O", "O", "O", "Bi", "Bi", "Bi", "Bi", "O", "O", "O", "O", "Au", "Au", "Au", "Au", "Au", "Au", "Au", "Au", "Au", "Au", "Au", "Au", "Au", "Au", "Au", "Au", "Au", "Au", "Au", "Au", "Au", "Au", "Au", "Au", "Au", "Au", "Au", "Au", "Au", "Au", "Au", "Au", "Au", "Au", "Au", "Au", "Au", "Au", "Au", "Au", "Au", "Au", "Au", "Au", "Au", "Au", "Au", "Au", "Au", "Au", "Au", "Au", "Au", "Au", "Au", "Au", "Au", "Au", "Au", "Au", "Au", "Au", "Au", "Au", "Au", "Au", "Au", "Au"], "positions_angstrom": [[3.703, 2.321, 5.659], [3.703, 10.399, 5.659], [6.666, 3.661, 6.012], [6.666, 11.739, 6.012], [1.277, 2.805, 5.5], [1.277, 10.883, 5.5], [4.377, 8.348, 5.749], [4.377, 0.269, 5.749], [2.112, 4.674, 5.866], [2.112, 12.753, 5.866], [6.638, 0.761, 6.08], [6.638, 8.84, 6.08], [4.543, 4.333, 5.652], [4.543, 12.412, 5.652], [0.209, 6.964, 5.895], [0.209, 15.043, 5.895], [2.162, 7.916, 6.366], [2.162, 15.994, 6.366], [5.519, 6.319, 6.51], [5.519, 14.397, 6.51], [1.11, 2.402, 7.571], [1.11, 10.48, 7.571], [4.345, 0.461, 7.842], [4.345, 8.539, 7.842], [6.369, 2.328, 7.797], [6.369, 10.406, 7.797], [1.833, 4.733, 8.411], [1.833, 12.812, 8.411], [0.348, 6.73, 7.961], [0.348, 14.808, 7.961], [4.498, 4.21, 7.813], [4.498, 12.288, 7.813], [2.276, 0.233, 8.463], [2.276, 8.311, 8.463], [5.592, 5.94, 8.602], [5.592, 14.018, 8.602], [7.208, 4.432, 9.211], [7.208, 12.511, 9.211], [2.94, 6.463, 9.43], [2.94, 14.542, 9.43], [6.242, 1.735, 10.659], [6.321, 9.909, 10.533], [2.45, 3.904, 10.48], [2.352, 11.974, 10.482], [4.021, 2.175, 11.029], [4.153, 10.069, 11.168], [7.17, 7.983, 11.364], [7.2, 15.946, 11.371], [4.957, 3.965, 11.774], [4.986, 12.029, 11.914], [1.418, 1.47, 11.731], [1.37, 9.528, 11.759], [7.586, 3.423, 11.329], [7.651, 11.606, 11.336], [3.114, 5.671, 11.663], [3.174, 13.673, 11.657], [4.978, 7.941, 11.868], [5.183, 15.439, 12.028], [0.879, 5.864, 11.986], [0.895, 13.944, 12.056], [3.964, 1.797, 13.109], [3.888, 9.933, 13.279], [7.339, 0.102, 13.473], [7.199, 8.262, 13.475], [1.674, 1.296, 13.834], [1.643, 9.358, 13.872], [4.938, 3.855, 13.994], [5.021, 11.883, 14.116], [2.631, 7.454, 13.792], [2.716, 15.552, 13.839], [7.277, 3.582, 13.642], [7.274, 11.825, 13.773], [4.927, 15.987, 14.043], [4.868, 7.864, 14.024], [0.818, 5.479, 14.081], [0.984, 13.654, 14.174], [2.697, 4.443, 13.534], [2.742, 12.563, 13.623], [5.575, 5.867, 13.822], [5.394, 13.948, 14.715], [6.722, 6.282, 17.053], [11.562, 5.336, 17.04], [8.93, 4.382, 17.046], [7.175, 9.108, 17.01], [12.016, 8.177, 17.037], [9.372, 7.238, 17.025], [7.591, 11.939, 17.036], [4.952, 11.005, 17.012], [9.802, 10.085, 17.004], [8.014, 14.883, 17.07], [5.36, 13.904, 16.976], [10.19, 12.937, 17.063], [8.459, 17.719, 16.989], [5.816, 16.787, 17.004], [10.641, 15.826, 17.044], [6.278, 19.609, 17.017], [11.114, 18.66, 17.018], [8.38, 5.944, 19.475], [5.734, 4.986, 19.468], [10.576, 4.039, 19.475], [8.814, 8.792, 19.464], [6.171, 7.844, 19.47], [11.02, 6.897, 19.462], [9.252, 11.638, 19.478], [6.603, 10.689, 19.457], [11.454, 9.751, 19.455], [9.687, 14.497, 19.476], [7.035, 13.539, 19.425], [11.902, 12.603, 19.421], [10.13, 17.35, 19.468], [7.479, 16.405, 19.458], [4.846, 15.427, 19.422], [7.928, 19.245, 19.464], [5.279, 18.288, 19.464], [10.038, 5.601, 21.846], [7.394, 4.65, 21.846], [4.75, 3.7, 21.846], [10.479, 8.452, 21.846], [7.835, 7.502, 21.846], [5.191, 6.551, 21.846], [10.92, 11.303, 21.846], [8.276, 10.353, 21.846], [5.632, 9.402, 21.846], [11.36, 14.154, 21.846], [8.716, 13.204, 21.846], [6.072, 12.254, 21.846], [11.801, 17.006, 21.846], [9.157, 16.055, 21.846], [6.513, 15.105, 21.846], [9.598, 18.906, 21.846], [6.954, 17.956, 21.846], [6.807, 6.234, 24.214], [11.654, 5.284, 24.214], [9.01, 4.334, 24.214], [7.247, 9.086, 24.214], [12.095, 8.135, 24.214], [9.451, 7.185, 24.214], [7.688, 11.937, 24.214], [5.044, 10.986, 24.214], [9.892, 10.036, 24.214], [8.129, 14.788, 24.214], [5.485, 13.838, 24.214], [10.332, 12.887, 24.214], [8.569, 17.639, 24.214], [5.925, 16.689, 24.214], [10.773, 15.738, 24.214], [6.366, 19.54, 24.214], [11.214, 18.59, 24.214]]}, "notes_on_the_results": {"warnings": ["The ceramic's top, from which the height is taken, is at its highest O, and 0.55 Å above the bare face's. Of the atoms in its outer 1 Å, 4 of 11 O have risen by 0.11 to 0.55 Å and 2 of 8 Bi have risen by 0.12 to 0.13 Å. The rest have kept their heights within 0.1 Å."]}, "run_times": ["search of a film's placings with PET-MAD (148 atoms): 202 s on 16 vCPUs (Intel Xeon).", "r²SCAN+rVV10 relaxation of a slab, 5 runs (68 to 148 atoms): 90 to 1,383 s each on 16 vCPUs (AMD EPYC, Intel Xeon).", "r²SCAN+rVV10 levels of a slab (148 atoms): 543 s on 16 vCPUs (Intel Xeon)."]}